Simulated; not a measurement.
{"formula": "CdZnSe2", "space_group": "P-4m2", "property": "point defect", "of": {"defect": "interstitial H"}, "method": {"name": "HSE06 supercell at one k-point, with the atoms held where r²SCAN+rVV10 left them after a search in PBEsol, and corrected for its size", "program": "VASP 6.6.1, with our DFT code for the band gap and the permittivities, and pydefect 0.10.1 for the correction", "known_error": "Hydrogen's levels were 0.09 eV from measured ones on average in eight semiconductors."}, "notes": ["Charges from +1 to −1 were calculated, in a supercell of 48 atoms whose images lie 11.0 Å apart. There, at one mean-value k-point, away from Γ, VASP relaxed ten defect structures with PBEsol, and then, with r²SCAN+rVV10, the best at each charge that the defect held. A relaxation stops, often at its first step in the second functional, once it is predicted to gain under 4 meV more in the first or 8 meV in the second, and that gain is counted. One that runs out of steps may have up to 50 meV left. The size correction (after Kumagai and Oba) uses a static permittivity of 9.6 to 9.8 by axis.", "Only its likeliest places were calculated, so a lower one may have been missed. Only the nearest neighbours are listed, so longer bonds may be left out.", "The remaining notes are on the crystal's structure and ground state.", "The gap in r²SCAN+rVV10 is typically 20 to 30% too narrow, by our tests."], "values": {"host_band_gap_eV": 1.84, "stable_charges": [1, -1], "transition_levels": [{"charges": "+1/-1", "above_valence_band_eV": 1.64, "below_conduction_band_eV": 0.2}]}, "structure": {"cell": {"a": 4.125, "c": 5.939}, "sites": [["Cd", "1a", 0, 0, 0], ["Zn", "1c", 0.5, 0.5, 0.5], ["Se", "2g", 0, 0.5, 0.2739]], "relaxed_in": "r²SCAN+rVV10", "starting_structure": "a calculated one from the Materials Project"}, "ground_state": {"method": "r²SCAN+rVV10", "program": "our DFT code", "energy_above_hull_meV_per_atom": 14, "magnetic_order": "none"}, "notes_on_the_results": {"notes": ["VASP then ran HSE06 on four of the defect's structures and on the perfect cell, with the atoms held. Those are the states that were stable in r²SCAN or might become so, and the hybrid hasn't tested any other charge. The valence-band top is the perfect cell's highest level, moved by r²SCAN's step from its k-point to the true top, and the gap of 1.8 eV is HSE06's by our DFT code.", "As the Fermi level rises through the gap, the defect's charge goes from +1 to −1. (+1/−1) lies 1.64 eV above the valence-band top and 0.20 eV below the conduction-band bottom. It takes more than one electron at once (negative U), and there the charge 0 lies 0.18 eV higher by a hydrogen-like estimate.", "Counting from the valence-band top, the study from r²SCAN+rVV10's energies, in the same gap, has (+1/−1) at 1.46 eV.", "At a charge of +1, it has 1 Se at 1.48 Å, and one Zn atom has moved 0.7 Å away from it. At a charge of −1, it has 1 Zn at 1.66 Å, and one Zn atom has moved 1.0 Å towards it.", "The remaining notes are on the crystal's structure and ground state.", "Another structure of this formula, one built by analogy in space group I-42d, lies 10 meV per atom below the crystal."]}, "run_times": {"this_property": ["Our DFT code, r²SCAN single point, 2 runs (4 atoms): 8 s (96 k-points) and 8 s (392 k-points) on 4 vCPUs (AMD EPYC).", "Our DFT code, r²SCAN single point with band energies, 3 runs (4 atoms): from 6 s (96 k-points, bands at 3 k-points) to 13 s (245 k-points, bands at 4 k-points) on 4 vCPUs, summing to 28 s.", "Our DFT code, HSE06 single point (4 atoms, 245 k-points): 20 s on 16 vCPUs (AMD EPYC).", "Our DFT code, r²SCAN DFPT Γ-point phonons, permittivity and Born charges with their ground state (4 atoms, 216 k-points, 1,000-point k-mesh for the density and further k-points of its own for the field's response): 3.3 min on 4 vCPUs (Intel Xeon).", "pydefect, finite-size charge corrections, 16 runs: 2 to 3 s each on 4 vCPUs (AMD EPYC), summing to 40 s.", "Its runs, timed or not, include those on the perfect crystal, and the semilocal search for the defect's structures."]}}